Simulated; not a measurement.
{"series": "As on B's site in BP, at each charge, as a scatterer of heat", "what_changes": "the charge", "about": "These values are gathered from the members' own records, and the series may have further members that aren't given here. A pair of members is compared in the methods that have both. The methods disagree on it if two put it in opposite orders, each by more than any stated margin, and it's otherwise too close to tell if one is within that margin. Signs are counted likewise. A percentage is null where the mean size is within the margin. Agreement between methods doesn't show that they're right.", "quantities": [{"quantity": "the thermal resistivity that 1e20 defects per cm³ add at 300 K, in m K/kW", "methods_and_checks": ["Each value is from VASP's force constants in that method, our T-matrix for one defect, and phono3py's Boltzmann equation, with our own sum over the three lowest branches. HSE06 and PBEsol take part of their force constants from r²SCAN, so the three aren't independent. Scattering by free carriers is left out, and for dopants that give them the measured added resistivity is typically four times r²SCAN's. For other impurities r²SCAN's is typically off by a factor of 1.6, either way. Both missed our pass mark of 1.5. Defects nearly always lower the conductivity, so the tally of signs says little here."], "members": [{"member": "a charge of +2", "r²SCAN": 4.11, "HSE06": 3.84, "PBEsol": 4.1}, {"member": "a charge of +1", "r²SCAN": 4.98, "HSE06": 4.62, "PBEsol": 4.74}, {"member": "a charge of 0", "note": "It's rough in every method, for a reason that its own record gives.", "r²SCAN": 5.55, "HSE06": 5.18, "PBEsol": 5.28}], "agreement": {"all methods": {"on_each_member's_sign": {"agree": 3, "disagree": 0}, "on_each_pair's_order": {"agree": 3, "disagree": 0}}, "HSE06 against r²SCAN": {"on_each_member's_sign": {"agree": 3, "disagree": 0}, "on_each_pair's_order": {"agree": 3, "disagree": 0}, "mean_difference": -0.333, "mean_absolute_difference_as_percent_of_the_mean_size": 6.8, "mean_absolute_difference_in_changes_between_members_as_percent_of_their_mean_size": 6.9}, "PBEsol against r²SCAN": {"on_each_member's_sign": {"agree": 3, "disagree": 0}, "on_each_pair's_order": {"agree": 3, "disagree": 0}, "mean_difference": -0.173, "mean_absolute_difference_as_percent_of_the_mean_size": 3.6, "mean_absolute_difference_in_changes_between_members_as_percent_of_their_mean_size": 18.1}}}, {"quantity": "the fall in the conductivity, as a mean over directions, at 300 K with 1e20 defects per cm³, in per cent", "methods_and_checks": ["Each value is from VASP's force constants in that method, our T-matrix for one defect, and phono3py's Boltzmann equation, with our own sum over the three lowest branches. HSE06 and PBEsol take part of their force constants from r²SCAN, so the three aren't independent. Scattering by free carriers is left out, and for dopants that give them the measured added resistivity is typically four times r²SCAN's. For other impurities r²SCAN's is typically off by a factor of 1.6, either way. Both missed our pass mark of 1.5. Defects nearly always lower the conductivity, so the tally of signs says little here."], "members": [{"member": "a charge of +2", "r²SCAN": 65.0, "HSE06": 66.3, "PBEsol": 66.1}, {"member": "a charge of +1", "r²SCAN": 69.2, "HSE06": 70.3, "PBEsol": 69.2}, {"member": "a charge of 0", "note": "It's rough in every method, for a reason that its own record gives.", "r²SCAN": 71.5, "HSE06": 72.6, "PBEsol": 71.5}], "agreement": {"margin": 1.0, "all methods": {"on_each_member's_sign": {"agree": 3, "disagree": 0}, "on_each_pair's_order": {"agree": 3, "disagree": 0}}, "HSE06 against r²SCAN": {"on_each_member's_sign": {"agree": 3, "disagree": 0}, "on_each_pair's_order": {"agree": 3, "disagree": 0}, "mean_difference": 1.17, "mean_absolute_difference_as_percent_of_the_mean_size": 1.7, "mean_absolute_difference_in_changes_between_members_as_percent_of_their_mean_size": 3.1}, "PBEsol against r²SCAN": {"on_each_member's_sign": {"agree": 3, "disagree": 0}, "on_each_pair's_order": {"agree": 3, "disagree": 0}, "mean_difference": 0.367, "mean_absolute_difference_as_percent_of_the_mean_size": 0.5, "mean_absolute_difference_in_changes_between_members_as_percent_of_their_mean_size": 16.9}}}, {"quantity": "the guest's mean stiffness against being moved alone, as a change in per cent from that of the atom that it replaces", "methods_and_checks": ["Each value is from VASP's force constants in that method, our T-matrix for one defect, and phono3py's Boltzmann equation, with our own sum over the three lowest branches. HSE06 and PBEsol take part of their force constants from r²SCAN, so the three aren't independent. Scattering by free carriers is left out, and for dopants that give them the measured added resistivity is typically four times r²SCAN's. For other impurities r²SCAN's is typically off by a factor of 1.6, either way. Both missed our pass mark of 1.5."], "members": [{"member": "a charge of +2", "r²SCAN": 11.0, "HSE06": 11.0, "PBEsol": 7.0}, {"member": "a charge of +1", "r²SCAN": 0.0, "HSE06": 0.0, "PBEsol": -2.0}, {"member": "a charge of 0", "note": "It's rough in every method, for a reason that its own record gives.", "r²SCAN": -7.0, "HSE06": -7.0, "PBEsol": -8.0}], "agreement": {"margin": 2.0, "all methods": {"on_each_member's_sign": {"agree": 2, "disagree": 0, "too_close_to_tell": 1}, "on_each_pair's_order": {"agree": 3, "disagree": 0}}, "HSE06 against r²SCAN": {"on_each_member's_sign": {"agree": 2, "disagree": 0, "too_close_to_tell": 1}, "on_each_pair's_order": {"agree": 3, "disagree": 0}, "mean_difference": 0.0, "mean_absolute_difference_as_percent_of_the_mean_size": 0.0, "mean_absolute_difference_in_changes_between_members_as_percent_of_their_mean_size": 0.0}, "PBEsol against r²SCAN": {"on_each_member's_sign": {"agree": 2, "disagree": 0, "too_close_to_tell": 1}, "on_each_pair's_order": {"agree": 3, "disagree": 0}, "mean_difference": -2.33, "mean_absolute_difference_as_percent_of_the_mean_size": 38.9, "mean_absolute_difference_in_changes_between_members_as_percent_of_their_mean_size": 16.7}}}]}